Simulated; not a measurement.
{"formula": "YGa", "space_group": "Cmcm", "property": "relaxed structure and ground state", "method": {"name": "B3LYP", "program": "dft", "in_general": "The crystal is relaxed with density functional theory in a plane-wave PAW code, using B3LYP, a hybrid functional that was fitted to molecules, with a fifth of exact exchange, with spin. DFT starts from a learned potential's guess (PET-MAD or PET-OMat) where that lies near the starting structure, and from the starting structure too where the guess goes far. A few collinear magnetic orders are tried wherever a moment survives, and the relaxation keeps the starting symmetry unless such an order lowers it. All this is at 0 K, for perfectly ordered crystals, without zero-point energy, spin–orbit coupling, a Hubbard U or long-range dispersion forces. Here r²SCAN relaxes each crystal first and searches its magnetic orders. B3LYP then relaxes it again on a coarser k-mesh, and its energy is corrected to the usual mesh by the change that r²SCAN shows between the two. In HSE06, where we tested it, that leaves an error of about 2 meV per atom in an insulator, and up to 20 in a metal. Where both functionals give a crystal no moments and a gap of over 0.15 eV, and r²SCAN shows that the coarser mesh displaces its structure, that is corrected in the same way."}, "notes": ["B3LYP began from r²SCAN's result, and ran on a coarser k-mesh. Its energy is corrected to the usual mesh by the change that r²SCAN shows between the two, which in a metal leaves it uncertain by 5 to 20 meV per atom."], "values": {"volume_Å3_per_atom": 24.67, "density_g_per_cm3": 5.34, "formation_energy_eV_per_atom": -0.746, "band_gap_eV": 0.0, "magnetic_order": "none"}, "structure": {"cell": {"a": 4.421, "b": 10.818, "c": 4.127}, "sites": [["Y", "4c", 0, 0.1359, 0.25], ["Ga", "4c", 0, 0.4238, 0.25]], "relaxed_in": "B3LYP", "starting_structure": "a measured one from the Crystallography Open Database", "before_relaxation": {"space_group": "Cmcm", "cell": {"a": 4.302, "b": 10.86, "c": 4.073}, "sites": [["Y", "4c", 0, 0.138, 0.25], ["Ga", "4c", 0, 0.417, 0.25]]}}, "measured": ["Measured at an unlisted temperature: a = 4.302 Å, b = 10.860 Å and c = 4.073 Å (Schob and Parthé, Acta Crystallographica 19, 214, 1965; COD 2310244). The relaxed volume is 3.7% larger. In the measured cell, the relaxed fractional coordinates put every atom within 0.08 Å of its measured place."], "notes_on_the_results": {"notes": ["Relaxed YGa: space group Cmcm, 4 atoms in the primitive cell, 24.67 Å³ per atom, 5.34 g/cm³", "Neighbours: Y has 7 Ga (4 at 3.09, 1 at 3.11 and 2 at 3.19 Å) and 6 Y (2 at 3.59 and 4 at 3.90 Å). Ga has 2 Ga at 2.64 Å (103° apart) and 7 Y (4 at 3.09, 1 at 3.11 and 2 at 3.19 Å).", "Formation energy: −0.746 eV per atom, from hcp Y (space group P6_3/mmc, antiferromagnetic in the lowest state that our search found in B3LYP, unlike the real metal) and α-Ga (space group Cmce).", "Magnetism: no moments. r²SCAN gives moments, which didn't survive in B3LYP. Weak ones can be lost as a run starts, so that isn't certain.", "r²SCAN had relaxed the crystal to 23.90 Å³ per atom.", "Band gap (B3LYP): none, so it is a metal."]}, "run_times": {"this_calculation": ["r²SCAN single point, 13 runs: from 5 s (4 atoms, 256 k-points) to 25 s (4 atoms, 320 k-points, spin-polarised, light settings) on 4 vCPUs, summing to 2.5 min.", "r²SCAN single point, 2 runs (8 atoms, spin-polarised, light settings): 10 s (192 k-points) and 11 s (256 k-points) on 16 vCPUs (Intel Xeon).", "r²SCAN relaxation, 3 runs (4 atoms, 5 steps): from 9 s (400 k-points, spin-polarised) to 29 s (2,160 k-points, spin-polarised) on 16 vCPUs, summing to 50 s.", "r²SCAN relaxation (4 atoms, 400 k-points, 4 steps): 13 s on 4 vCPUs (Intel Xeon).", "B3LYP single point, 3 runs (4 atoms, 256 k-points): from 2.0 min to 5.9 min (spin-polarised) on 16 vCPUs (AMD EPYC), summing to 10 min.", "B3LYP relaxation, 2 runs (4 atoms, 256 k-points, 5 steps): 4.2 min and 13 min (spin-polarised) on 16 vCPUs (AMD EPYC).", "Together these used 7.8 vCPU-hours."]}}